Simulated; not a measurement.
{"formula": "ScMnFe", "space_group": "Imma", "property": "surface energy and work function", "of": {"face": "(0 1 1)", "termination": "half a plane of Fe, with Sc at 0.52 Å beneath it as cut"}, "method": {"name": "r²SCAN on a slab", "program": "dft", "known_error": "In our r²SCAN tests on four faces of Fe and Ni, work functions were 0.25 to 1.0 eV too low, and Fe's mean surface energy matched measurement; other magnets' are untested."}, "notes": ["The slab was started in the crystal's magnetic order, and no other was tried at the face.", "The surface stress is rough: in our test on one face of a metal, it went from 0.8 to 1.9 N/m with the mesh and the thickness.", "The moments are sizes, for each element's outermost atoms, however deep those lie. Each is within a sphere whose radius is about 0.4 of its atom's shortest bond, so a change in that bond at the face changes the value by that alone.", "The cut leaves half of one plane on each side, and a face that ends in a whole plane can have very different values.", "The slab is bare and stoichiometric. A learned potential (PET-OMat) chose its cut and starting positions, from which r²SCAN relaxed it. A reconstruction may have been missed, and no other thickness was tried.", "The remaining notes are on the crystal's structure and ground state.", "r²SCAN puts the magnetic metals Cr, Fe and Co too low in energy beside many of their compounds, so one that has been made can seem unstable, most of all where that element is among its competing phases.", "r²SCAN can give a metal moments that are too large, or that the real one lacks, and can choose the wrong order.", "r²SCAN's large moments on Mn made several metals' volumes over 5% too large in our tests."], "caution": "The crystal's structure or ground state is in some doubt; see the notes after the results.", "values": {"surface_energy_J_per_m2": 1.91, "work_function_eV": 3.11, "tensile_surface_stress_averaged_over_directions_N_per_m": 0.8, "outer_atoms_move_out_from_slab_middle_A": {"Fe": -0.17}, "moment_within_spheres_of_topmost_atoms_μB": {"Fe": 2.75, "Mn": {"least": 3.12, "greatest": 3.49}}, "their_moment_within_spheres_in_the_crystal_μB": {"Fe": 2.41, "Mn": 3.19}}, "structure": {"cell": {"a": 5.038, "b": 5.055, "c": 7.321}, "sites": [["Sc", "4e", 0, 0.25, 0.626], ["Mn", "4c", 0.25, 0.25, 0.25], ["Fe", "4a", 0, 0, 0]], "relaxed_in": "r²SCAN", "starting_structure": "a calculated one from the Alexandria database", "slab": {"atoms": 72, "thickness_A": 12.5, "surface_cell": {"a": 8.9, "b": 10.08, "gamma": 90.0}}}, "ground_state": {"method": "r²SCAN", "program": "dft", "energy_above_hull_meV_per_atom": 91, "magnetic_order": "antiferromagnetic"}, "notes_on_the_results": {"notes": ["The cut breaks 22.3 Sc–Fe (2.89 to 3.04 Å), 17.8 Sc–Mn (2.91 to 3.03 Å), 13.4 Sc–Sc (3.11 to 3.13 Å), 8.9 Mn–Fe (2.52 to 2.59 Å) and 4.5 Fe–Fe (2.53 Å) bonds per nm², for the two new faces together.", "Another cut of this face gives 1.93 J/m², as the mean of its two sides.", "The remaining notes are on the crystal's structure and ground state.", "In its magnetic order, a distortion shifts atoms by up to 0.08 Å, which is averaged out in the structure that is given."]}, "run_times": {"this_property": ["The learned potential PET-OMat, first guess at the structure, which DFT may not use (12 atoms): 12 s on 4 vCPUs (AMD EPYC).", "The learned potential PET-OMat, screening and relaxations of candidate slabs, 4 runs (at most 96 atoms): from 59 s (1 face) to 2.7 min (12 faces) on 16 vCPUs, summing to 6.3 min.", "r²SCAN relaxation in a fixed cell, 6 runs (spin-polarised, cell with vacuum): from 3.7 min (36 atoms, 40 k-points, 6 steps) to 28 min (72 atoms, 20 k-points, 6 steps) on 16 vCPUs (Intel Xeon), summing to 66 min.", "r²SCAN single point, 11 runs (spin-polarised): from 76 s (12 atoms, 1,089 k-points) to 12 min (72 atoms, 42 k-points, cell with vacuum) on 16 vCPUs, summing to 46 min.", "Together these used 32 vCPU-hours.", "These runs were for 6 cuts of its faces together."]}}